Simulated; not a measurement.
{"formula": "C7H9BO3", "space_group": "P2_1/c", "property": "relaxed structure and formation energy", "method": {"name": "r²SCAN+rVV10", "program": "dft", "known_error": "On molecular and organic crystals with hydrogen in our tests, none with a Hubbard U, it put 14 formation energies 0.1 eV per atom below their measured enthalpies, and made volumes 5% too small, on average. Its competing phases and elements may have used any of our builds. Put on one zero, their energies agreed within 0.13 meV per atom in nine of ten, but about one magnetic run in fifty ended in another state."}, "notes": ["The hull is built from a list of measured and predicted phases of these elements, in the same method. Most of those were relaxed by a learned potential and then loosely by DFT, which in a few left the potential's cell as it was.", "The formation energy leaves out zero-point energy, which matters with so much hydrogen.", "The cohesive energy is relative to free atoms, and not to free molecules.", "An organic compound can lie far above the hull and still keep, since its bonds change only over high barriers.", "The groups are judged by their atoms' distances, and leave out bonds to metals.", "A label such as C1 counts that element's sites, in the structure's order.", "The formation energy is relative to graphite, H₂ molecules, α-rhombohedral B and O₂ molecules.", "Our list of phases has no other structure of this formula, so none was compared.", "In a crystal of molecules, the gap in r²SCAN+rVV10 was typically 35 to 45% narrower than by G₀W₀ in our tests."], "caution": "Some of these results are doubtful; see the notes after them.", "values": {"formation_energy_eV_per_atom": -0.479, "energy_above_hull_meV_per_atom": 189, "cohesive_energy_eV_per_atom": 4.97, "band_gap_eV": 3.83, "gap_is_direct": true, "least_direct_gap_eV": 3.83, "density_g_per_cm3": 1.5, "volume_Å3_per_atom": 8.43, "magnetic_order": "none", "covalent_groups_of_non_metals_per_formula_unit": {"C7H9BO3": 1}, "dimensions_of_bonding": 0, "is_polar": false, "nearest_neighbours_Å": {"H–O": 0.97, "C–H": 1.08, "C–O": 1.36, "B–O": 1.37, "C–C": 1.38}, "neighbours": {"C1": "3 H at 1.09 Å and 1 O at 1.43 Å", "C2, C4, C5 and C7": "1 H at 1.08 to 1.09 Å and 2 C at 1.38 to 1.40 Å (C–C–C 119 to 122°)", "C3": "1 O at 1.36 Å and 2 C at 1.40 Å", "C6": "2 C at 1.40 Å (117° apart) and 1 B at 1.55 Å", "H1, H2, H3, H4, H5, H6 and H8": "1 C at 1.08 to 1.09 Å", "H7 and H9": "1 O at 0.97 to 0.98 Å, facing 1 O at 1.76 to 1.92 Å (O–H···O 149 to 173°)", "B": "2 O at 1.37 and 1.38 Å (118° apart) and 1 C at 1.55 Å", "O1": "2 C at 1.36 and 1.43 Å (117° apart)", "O2 and O3": "1 H at 0.97 to 0.98 Å and 1 B at 1.37 to 1.38 Å"}, "lowest_mixture_of_other_formulas": [{"formula": "CH4", "space_group": "I-43m", "share_of_atoms": 0.375, "formation_energy_eV_per_atom": -0.258, "structure_is_from": "the Materials Project"}, {"formula": "H3BO3", "space_group": "P3_2", "share_of_atoms": 0.35, "formation_energy_eV_per_atom": -1.633, "structure_is_from": "the Materials Project"}, {"formula": "C", "share_of_atoms": 0.275}], "energy_above_that_mixture_meV_per_atom": 189}, "structure": {"cell": {"a": 10.546, "b": 4.973, "c": 14.004, "beta": 113.33}, "sites": [["C", "4e", 0.0346, 0.2493, 0.102], ["C", "4e", 0.157, 0.2154, 0.3179], ["C", "4e", 0.1843, 0.0267, 0.2546], ["C", "4e", 0.2225, 0.1912, 0.4253], ["C", "4e", 0.275, 0.6856, 0.7999], ["C", "4e", 0.3132, 0.5199, 0.9727], ["C", "4e", 0.3372, 0.7076, 0.9068], ["H", "4e", -0.0015, 0.2208, 0.0184], ["H", "4e", 0.0535, 0.7461, 0.3756], ["H", "4e", 0.0874, 0.0569, 0.6238], ["H", "4e", 0.0871, 0.119, 0.7842], ["H", "4e", 0.2009, 0.1575, 0.9729], ["H", "4e", 0.2948, 0.6677, 0.2503], ["H", "4e", 0.3788, 0.1665, 0.1301], ["H", "4e", 0.4067, 0.6251, 0.4402], ["H", "4e", 0.4949, 0.6983, 0.7074], ["B", "4e", 0.3858, 0.5531, 0.0926], ["O", "4e", 0.1269, 0.0326, 0.149], ["O", "4e", 0.397, 0.1544, 0.6608], ["O", "4e", 0.4374, 0.7004, 0.6325]], "relaxed_in": "r²SCAN+rVV10", "before_relaxation": {"source": "a measured one from the Crystallography Open Database", "space_group": "P2_1/c", "cell": {"a": 11.259, "b": 5.062, "c": 14.391, "beta": 115.82}, "sites": [["C", "4e", 0.0355, 0.2491, 0.1031], ["C", "4e", 0.1588, 0.2046, 0.3188], ["C", "4e", 0.1836, 0.0274, 0.256], ["C", "4e", 0.2253, 0.1758, 0.4252], ["C", "4e", 0.2721, 0.6784, 0.7998], ["C", "4e", 0.3141, 0.5291, 0.9716], ["C", "4e", 0.3351, 0.7057, 0.9054], ["H", "4e", 0.0001, 0.2337, 0.0294], ["H", "4e", 0.0351, 0.7416, 0.3766], ["H", "4e", 0.0811, 0.0856, 0.6246], ["H", "4e", 0.0985, 0.1589, 0.79], ["H", "4e", 0.2099, 0.2022, 0.967], ["H", "4e", 0.2888, 0.7024, 0.2577], ["H", "4e", 0.3807, 0.2227, 0.127], ["H", "4e", 0.3935, 0.6544, 0.4337], ["H", "4e", 0.4833, 0.7067, 0.6923], ["B", "4e", 0.3876, 0.5643, 0.0912], ["O", "4e", 0.1251, 0.0374, 0.1504], ["O", "4e", 0.4028, 0.1375, 0.6588], ["O", "4e", 0.4364, 0.6942, 0.6301]]}}, "measured": ["Measured at an unlisted temperature: a = 11.259 Å, b = 5.062 Å, c = 14.391 Å and β = 115.82° (Chai et al., Chem. Sci., 2017; COD 1547646). The relaxed volume is 8.7% smaller. In the measured cell, the relaxed fractional coordinates put every atom but H within 0.12 Å of its measured place, and every H within 0.29 Å. A measured place of H is often rough, above all where it was found with X-rays, which hardly see H and put it too near the atom that it is bonded to."], "notes_on_the_results": {"notes": ["DFT reaches this structure both by itself and after a learned potential has taken the relaxation's first steps. No distortion of lower symmetry was looked for, except any that an order of spins or orbitals brings, so the crystal may be unstable against one.", "Its volume ends 9% smaller and its cell's a ends 6% shorter than in the measured structure from which it began. The calculation leaves out thermal and zero-point expansion.", "The strongest bonds, judged by their lengths, form separate C₇H₉BO₃ groups, and the shortest contact between those is H–O at 1.76 Å. Between atoms other than H it is O–O at 2.73 Å.", "No moments survive from a start with parallel spins.", "The band gap is direct, at Γ."]}, "run_times": {"relaxation_and_ground_state": ["The learned potential PET-MAD, first guess at the structure, which DFT may not use (80 atoms): 32 s on 4 vCPUs (Intel Xeon).", "r²SCAN+rVV10 single point, 2 runs (80 atoms, 16 k-points, spin-polarised): 15 to 22 s each on 16 vCPUs.", "r²SCAN+rVV10 relaxation, 5 runs (80 atoms): from 8 s (12 k-points, 2 steps) to 48 s (16 k-points, 14 steps) on 16 vCPUs, summing to 1.8 min.", "r²SCAN+rVV10 single point with band energies, 3 runs (80 atoms, 18 k-points): from 14 s (bands at 22 k-points) to 25 s (bands at 61 k-points) on 16 vCPUs, summing to 60 s.", "Together these used 57 vCPU-minutes."]}}